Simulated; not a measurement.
{"formula": "MgSc2HfN4", "space_group": "P2/m", "property": "refractive index and optical absorption", "method": {"name": "r²SCAN by independent particles, moved to HSE06's gap, without excitons, local fields, phonons or spin–orbit coupling", "program": "dft", "known_error": "In our tests on 54 crystals with direct gaps over 1.2 eV, it missed the refractive index measured below the gap by 3% on average, while Abbe numbers were about a quarter too high, and absorption near the edge was often only half the measured."}, "caution": "Some of these results are doubtful; see the notes after them.", "structure": {"cell": {"a": 5.462, "b": 3.182, "c": 5.478, "beta": 109.05}, "sites": [["Mg", "1a", 0, 0, 0], ["Sc", "1f", 0, 0.5, 0.5], ["Sc", "1g", 0.5, 0, 0.5], ["Hf", "1e", 0.5, 0.5, 0], ["N", "2m", 0.2563, 0, 0.754], ["N", "2n", 0.2582, 0.5, 0.2519]], "relaxed_in": "r²SCAN", "starting_structure": "a calculated one from the Alexandria database"}, "values": {"refractive_index_at_long_wavelengths": 2.87, "electronic_permittivity": 8.24, "refractive_index_at_589_nm": 3.53, "refractive_index_at_589_nm_by_polarisation": {"at 32° from a": 3.27, "along b": 3.62, "at 51° from c": 3.69}, "birefringence_at_long_wavelengths": 0.046, "birefringence_at_589_nm": 0.411, "abbe_number": null, "onset_of_direct_absorption_at_1_per_μm_eV": 1.91, "onset_above_band_gap_eV": 1.16, "onset_of_direct_absorption_at_10_per_μm_eV": 2.18, "direct_absorption_at_589_nm_per_μm": 6.2, "efficiency_of_an_ideal_solar_cell_0.5_μm_thick_by_direct_absorption_percent": 10.1}, "ground_state": {"method": "r²SCAN", "program": "dft", "energy_above_hull_meV_per_atom": 28, "magnetic_order": "none"}, "notes_on_the_results": {"notes": ["Every transition is moved up by 0.59 eV, which makes the least direct gap 0.74 eV, as in HSE06. That is also its band gap.", "The transition across r²SCAN's least direct gap, at Γ, is weak: its Kane energy 2|p|²/m is 0.02 eV, as a mean over polarisations. That is summed over the 2 transitions within about 0.03 eV of the lowest. The first transition at that point whose mean Kane energy is 1 eV or more lies 1.30 eV higher.", "Direct absorption that is under 1 per μm, but can still matter in a thick piece, begins at the least direct gap of 0.74 eV.", "Some polarisation reaches 1 per μm at 1.84 eV, and at 2.36 eV all of them do, a spread of 0.52 eV. The first polarisation lies along b and the last at 35° from a, 90° apart.", "Up to 8 eV, the mean ε₂, smoothed by 0.1 eV, has peaks of 6.7 at 4.8 eV and 8.8 at 7.5 eV.", "Light of 589 nm lies above the direct gap, so the index there is the real part of a complex one, which we haven't tested and which can change fast with the wavelength. The mean index rises by 0.0087 from 656 to 486 nm, for an Abbe number of 290.8, which doesn't count, since the crystal absorbs at or near those wavelengths.", "Sunlight (AM1.5G) offers 58.2 mA/cm² above the band gap of 0.74 eV, of which a film 500 nm thick on a mirror, with no reflection at its front, absorbs 25.0. With only the radiative loss of a perfect absorber with that gap, a film's efficiency would be 10.1%. That is as uncertain as the absorption near the edge.", "The shift exceeds the gap that it corrects, so the strength of the absorption near the edge is uncertain.", "The onsets share the error of HSE06's gap. In our tests on 27 semiconductors to which it gave under 1 eV, HSE06 missed the measured gap by 0.2 eV on average.", "The remaining notes are on the crystal's structure and ground state.", "In r²SCAN, a gap as narrow as this crystal's is often half the real one, or less."]}, "run_times": {"this_property": ["HSE06 single point with band energies, 2 runs (8 atoms, 150 k-points): 21 s (bands at 3 k-points) and 21 s (bands at 5 k-points) on 16 vCPUs (AMD EPYC).", "r²SCAN single point with independent-particle optics, 2 runs (8 atoms, 336 k-points): 22 s (1 k-point for the optics, 25 empty bands) and 8.1 min (37 empty bands, k·p interpolation between the k-points) on 4 vCPUs (AMD EPYC).", "Together these used 45 vCPU-minutes."]}}